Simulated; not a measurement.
{"formula": "Ca2ScVO6", "space_group": "P2_1/c", "property": "relaxed structure and formation energy", "method": {"name": "r²SCAN", "program": "dft", "known_error": "On oxides and halides in our tests, it missed measured formation enthalpies by 0.07 eV per atom and volumes by 1% on average. Its competing phases and elements may have used one too. Put on one zero, their energies agreed within 0.13 meV per atom in nine of ten, but about one magnetic run in fifty ended in another state."}, "notes": ["A learned potential took the relaxation's first steps, and DFT finished it. No distortion of lower symmetry was looked for, except any that an order of spins or orbitals brings, so the crystal may be unstable against one.", "The hull is built from a list of measured and predicted phases of these elements, in the same method. Most of those were relaxed by a learned potential and then loosely by DFT, which in a few left the potential's cell as it was.", "In our tests the cohesive energies of 22 transition metals missed by 0.4 eV per atom on average, and a compound carries its elements' errors in proportion.", "A label such as O1 counts that element's sites, in the structure's order.", "The formation energy is relative to fcc Ca, hcp Sc (ferromagnetic in r²SCAN, unlike the real metal; the moments lower that metal by about 40 meV per Sc atom), bcc V and O₂ molecules.", "Our list of phases has no other structure of this formula, so none was compared.", "In our tests on thirteen oxides of pentavalent V, the gap in r²SCAN was from 13% narrower than the measured one to 30% wider, and more often wider."], "structure": {"cell": {"a": 5.381, "b": 5.513, "c": 9.353, "beta": 124.89}, "sites": [["Ca", "4e", 0.2607, 0.0487, 0.7495], ["Sc", "2a", 0, 0, 0], ["V", "2d", 0.5, 0, 0.5], ["O", "4e", 0.1796, 0.024, 0.2638], ["O", "4e", 0.2626, 0.6943, 0.0427], ["O", "4e", 0.3545, 0.2199, 0.0462]], "relaxed_in": "r²SCAN", "before_relaxation": {"source": "a calculated one from the Alexandria database", "space_group": "P2_1/c", "cell": {"a": 5.438, "b": 5.581, "c": 9.459, "beta": 124.87}, "sites": [["Ca", "4e", 0.261, 0.0492, 0.7493], ["Sc", "2a", 0, 0, 0], ["V", "2d", 0.5, 0, 0.5], ["O", "4e", 0.1763, 0.0257, 0.2629], ["O", "4e", 0.2624, 0.695, 0.0437], ["O", "4e", 0.3554, 0.2191, 0.0478]]}}, "values": {"formation_energy_eV_per_atom": -3.237, "energy_above_hull_meV_per_atom": 59, "cohesive_energy_eV_per_atom": 6.23, "band_gap_eV": 2.07, "gap_is_direct": true, "least_direct_gap_eV": 2.07, "density_g_per_cm3": 3.97, "volume_Å3_per_atom": 11.38, "magnetic_order": "none", "dimensions_of_bonding": 3, "is_polar": false, "nearest_neighbours_Å": {"V–O": 1.87, "Sc–O": 2.08, "Ca–O": 2.34}, "neighbours": {"Ca": "8 O at 2.34 to 2.69 Å [2 more O at 3.11 to 3.20 Å]", "Sc": "6 O (2 at 2.08 and 4 at 2.09 Å) [ScO₆ octahedron]", "V": "6 O (2 at 1.87, 2 at 1.88 and 2 at 1.89 Å) [VO₆ octahedron]", "O1": "1 V at 1.87 Å, 1 Sc at 2.08 Å (V–O–Sc 152°) and 2 Ca at 2.34 and 2.41 Å", "O2": "1 V at 1.88 Å, 1 Sc at 2.09 Å (V–O–Sc 153°) and 3 Ca (1 at 2.36, 1 at 2.58 and 1 at 2.69 Å)", "O3": "1 V at 1.89 Å, 1 Sc at 2.09 Å (V–O–Sc 151°) and 3 Ca (1 at 2.37, 1 at 2.57 and 1 at 2.69 Å)"}, "shortest_distances_of_other_pairs_Å": {"Ca–Sc": 3.14, "Ca–V": 3.14, "Ca–Ca": 3.77, "Sc–V": 3.84}, "lowest_mixture_of_other_formulas": [{"formula": "Ca10V6O25", "space_group": "P-6", "share_of_atoms": 0.683, "formation_energy_eV_per_atom": -3.093, "structure_is_from": "the Materials Project"}, {"formula": "CaSc2O4", "space_group": "Pnma", "share_of_atoms": 0.233, "formation_energy_eV_per_atom": -3.692, "structure_is_from": "the Materials Project"}, {"formula": "Sc2O3", "space_group": "Ia-3", "share_of_atoms": 0.083, "formation_energy_eV_per_atom": -3.857, "structure_is_from": "the Materials Project"}], "energy_above_that_mixture_meV_per_atom": 59}, "notes_on_the_results": {"notes": ["Through its 8 O, Ca shares faces with 1 Sc and 1 V, edges with 4 Ca, 2 Sc and 2 V, and corners with 6 Ca, 1 Sc and 1 V. Through its 6 O, Sc shares faces with 2 Ca, edges with 4 Ca, and corners with 2 Ca and 6 V. Through its 6 O, V shares faces with 2 Ca, edges with 4 Ca, and corners with 2 Ca and 6 Sc.", "No moments survive from a start with parallel spins.", "The band gap is direct, at Γ."]}, "run_times": {"relaxation_and_ground_state": ["The learned potential PET-OMat, first guess at the structure, which DFT may not use (20 atoms): 13 s on 4 vCPUs (AMD EPYC).", "r²SCAN single point (20 atoms, 36 k-points, spin-polarised): 20 s on 4 vCPUs (AMD EPYC).", "r²SCAN single point (20 atoms, 200 k-points): 13 s on 16 vCPUs (AMD EPYC).", "r²SCAN relaxation (20 atoms, 36 k-points, 5 steps): 8 s on 16 vCPUs (AMD EPYC).", "r²SCAN single point with band energies, 2 runs (20 atoms, 36 k-points): 10 s (bands at 41 k-points) and 11 s (bands at 96 k-points) on 16 vCPUs (AMD EPYC).", "Together these used 13 vCPU-minutes."]}}